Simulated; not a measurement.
{"formula": "Ba4OS3", "space_group": "Pmm2", "property": "band gap", "method": {"name": "HSE06, without phonons or spin–orbit coupling, but for the values that name the coupling", "program": "dft", "known_error": "In our tests on 150 semiconductors to which it gave 1 to 4 eV, HSE06 missed the measured gap by 0.3 eV on average, and was up to about 1 eV too narrow in ionic ones."}, "values": {"band_gap_eV": 3.09, "gap_type": "direct", "valence_top_at": "Γ", "conduction_bottom_at": "Γ", "least_direct_gap_eV": 3.09, "band_gap_with_spin_orbit_eV": 3.08}, "structure": {"cell": {"a": 4.336, "b": 8.769, "c": 6.343}, "sites": [["Ba", "1a", 0, 0, 0], ["Ba", "1b", 0, 0.5, 0.0538], ["Ba", "2h", 0.5, 0.2233, 0.5493], ["O", "1a", 0, 0, 0.603], ["S", "1b", 0, 0.5, 0.5554], ["S", "2h", 0.5, 0.2456, 0.0562]], "relaxed_in": "r²SCAN+rVV10", "starting_structure": "a calculated one from the Open Quantum Materials Database"}, "ground_state": {"method": "r²SCAN+rVV10", "program": "dft", "energy_above_hull_meV_per_atom": 87, "band_gap_eV": 2.43, "magnetic_order": "none"}, "notes_on_the_results": {"notes": ["The gap with spin–orbit coupling is HSE06's, less the 0.01 eV that the coupling takes from the gap in r²SCAN on this structure.", "The remaining notes are on the crystal's structure and ground state.", "The crystal's relaxation began in space group Pm with 8 atoms in the primitive cell, and ended within 0.03 Å of the higher symmetry of space group Pmm2."]}, "run_times": {"this_property": ["HSE06 single point with band energies (8 atoms, 54 k-points, bands at 8 k-points): 31 s on 16 vCPUs (AMD EPYC).", "r²SCAN single point, 2 runs (8 atoms): 9 s (54 k-points) and 17 s (144 k-points) on 4 vCPUs (AMD EPYC).", "r²SCAN single point with band energies, 2 runs (8 atoms, 54 k-points): 11 s (bands at 4 k-points) and 21 s (bands at 78 k-points) on 4 vCPUs (AMD EPYC).", "r²SCAN+SOC single point with band energies (8 atoms, 54 k-points, with a search for the band edges over many further k-points): 36 s on 16 vCPUs (AMD EPYC).", "Together these used 22 vCPU-minutes.", "Of these, the runs added for a study of the band edges with spin–orbit coupling (methods run: r²SCAN, r²SCAN+SOC) used 13 vCPU-minutes.", "A calculation may also rest on runs that weren't added for it."]}}